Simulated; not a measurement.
{"formula": "SrLaPS", "space_group": "R3m", "property": "effective masses", "method": {"name": "r²SCAN+rVV10 without spin–orbit coupling or phonons, as the bare bands' conductivity masses, averaged over each edge's carriers at 300 K", "program": "The DFT code and BoltzTraP2 26.3.1", "known_error": "In our tests against HSE06 with spin–orbit coupling, r²SCAN's mean masses were 8% off for the electrons of 12 semiconductors and 13% off for the holes of nine, which were mostly too light."}, "notes": ["A carrier's mass is the harmonic mean over directions.", "The distance to the next band is the least at one k-point, among the states within 0.1 eV of the edge.", "Spin–orbit coupling splits a degenerate valence top, and can make the holes' density-of-states mass lighter.", "Coordinates of k are in the reciprocal axes of the conventional cell.", "The remaining notes are on the crystal's structure and ground state.", "The gap in r²SCAN+rVV10 is typically 20 to 30% too narrow, by our tests."], "structure": {"cell": {"a": 4.286, "c": 20.951}, "sites": [["Sr", "3a", 0, 0, 0], ["La", "3a", 0, 0, 0.4956], ["P", "3a", 0, 0, 0.7546], ["S", "3a", 0, 0, 0.2467]], "relaxed_in": "r²SCAN+rVV10", "starting_structure": "a calculated one from the Alexandria database"}, "values": {"electron_mass_mₑ": 0.39, "electron_masses_by_direction_mₑ": {"in the ab plane": 0.4, "along c": 0.38}, "electron_density_of_states_mass_mₑ": 1.0, "effective_density_of_conduction_states_at_300_K_per_cm3": 2.6e+19, "conduction_bottom_at": "zone-boundary point k = (0, 0.5, 1)", "distance_to_the_next_conduction_band_eV": 1.99, "hole_mass_mₑ": 1.0, "hole_masses_by_direction_mₑ": {"in the ab plane": 1.0, "along c": 1.1}, "hole_density_of_states_mass_mₑ": 1.7, "effective_density_of_valence_states_at_300_K_per_cm3": 5.5e+19, "valence_top_at": "Γ", "distance_to_the_next_valence_band_eV": 0.0}, "ground_state": {"method": "r²SCAN+rVV10", "program": "dft", "energy_above_hull_meV_per_atom": 67, "magnetic_order": "none"}, "notes_on_the_results": {"notes": ["Two bands meet at the valence top."]}, "run_times": {"this_property": ["r²SCAN+rVV10 single point with band energies, 6 runs (4 atoms, 108 k-points): from 8 s (bands at 58 k-points) to 16 s (bands at 320 k-points) on 4 vCPUs (AMD EPYC), summing to 75 s.", "BoltzTraP2, band interpolation and Boltzmann transport (4 atoms, 4 bands, 746 irreducible k-points): 45 s on 4 vCPUs (AMD EPYC).", "Together these used 8.0 vCPU-minutes."]}}